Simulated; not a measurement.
{"formula": "CdZn3Te4", "space_group": "P-43m", "property": "point defect", "of": {"defect": "Al on Zn's site"}, "method": {"name": "HSE06 supercell at one k-point, with the atoms held where r²SCAN+rVV10 left them after a search in PBEsol, and corrected for its size", "program": "VASP 6.6.1, with our DFT code for the band gap and the permittivities, and pydefect 0.10.1 for the correction", "known_error": "Twenty donors' levels were 0.13 eV from measured ones on average, but the eight deeper than 0.1 eV were 0.3 off and the worst 1.2."}, "notes": ["Charges from +1 to −3 were calculated, in a supercell of 48 atoms whose images lie 10.7 Å apart. There, at one mean-value k-point, away from Γ, VASP relaxed 15 defect structures with PBEsol, and then, with r²SCAN+rVV10, the best at each charge that the defect held. A relaxation stops, often at its first step in the second functional, once it is predicted to gain under 4 meV more in the first or 8 meV in the second, and that gain is counted. One that runs out of steps may have up to 50 meV left. The size correction (after Kumagai and Oba) uses a static permittivity of 10.5.", "A DX centre isn't ruled out, since the search has missed that deep state of charge −1 in other such donors. Only the nearest neighbours are listed, so longer bonds may be left out.", "A shallow level's depth isn't the hybrid's own, since the model takes its mass and permittivity from the study in r²SCAN.", "The remaining notes are on the crystal's structure and ground state.", "The gap in r²SCAN+rVV10 is typically 20 to 30% too narrow, by our tests.", "With spin–orbit coupling a gap in r²SCAN+rVV10 is usually too narrow, so it needn't be nearer the real one than the gap without."], "structure": {"cell": {"a": 6.192}, "sites": [["Cd", "1a", 0, 0, 0], ["Zn", "3c", 0, 0.5, 0.5], ["Te", "4e", 0.2598, 0.2598, 0.2598]], "relaxed_in": "r²SCAN+rVV10", "starting_structure": "an ordered model of a disordered alloy, made by putting other elements into a structure from the Materials Project or the Crystallography Open Database and relaxing it with the learned potential PET-OMat"}, "values": {"host_band_gap_eV": 2.04, "stable_charges": [1, 0], "transition_levels": [{"charges": "+1/0", "above_valence_band_eV": 2.02, "below_conduction_band_eV": 0.02, "kind": "shallow donor"}]}, "ground_state": {"method": "r²SCAN+rVV10", "program": "our DFT code", "energy_above_hull_meV_per_atom": 11, "magnetic_order": "none"}, "notes_on_the_results": {"notes": ["VASP then ran HSE06 on three of the defect's structures and on the perfect cell, with the atoms held. Those are the states that were stable in r²SCAN or might become so, and the hybrid hasn't tested any other charge. The valence-band top is the perfect cell's highest level, moved by r²SCAN's step from its k-point to the true top, and the gap of 2.0 eV is HSE06's by our DFT code. These values leave out spin–orbit coupling, which narrows the ground state's gap by 0.27 eV.", "As the Fermi level rises through the gap, the defect's charge goes from +1 to 0. (+1/0) is shallow: no deeper state of its electron was found, and a hydrogen-like model with a calculated band mass of 0.13 free-electron masses binds it by roughly 0.016 eV. No negative state was found to be stable in the gap (though the crossing (+1/−1) lies only 0.25 eV inside the conduction band).", "Counting from the valence-band top, the study from r²SCAN+rVV10's energies, in the same gap, has (+1/0) shallow, about 0.016 eV from the conduction-band bottom by a hydrogen-like model.", "At a charge of +1, it has 4 Te at 2.66 Å, where Zn had 4 Te at 2.65 Å."]}, "run_times": {"this_property": ["Our DFT code, r²SCAN single point, 2 runs (8 atoms): 6 s (54 k-points) and 10 s (256 k-points) on 4 vCPUs (AMD EPYC).", "Our DFT code, r²SCAN single point with band energies, 3 runs (8 atoms): from 6 s (5×5×5 k-mesh, bands at 4 k-points) to 10 s (54 k-points, bands at 19 k-points) on 4 vCPUs (AMD EPYC), summing to 25 s.", "Our DFT code, HSE06 single point with band energies (8 atoms, 54 k-points, bands at 1 k-point): 18 s on 16 vCPUs (AMD EPYC).", "Our DFT code, r²SCAN DFPT Γ-point phonons, permittivity and Born charges with their ground state (8 atoms, 54 k-points, 6×6×6 k-mesh for the density and further k-points of its own for the field's response): 75 s on 4 vCPUs (AMD EPYC).", "pydefect, finite-size charge corrections, 23 runs: 2 s each on 4 vCPUs, summing to 46 s.", "Its runs, timed or not, include those on the perfect crystal, and the semilocal search for the defect's structures."]}}